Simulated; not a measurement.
{"formula": "Cu11Zn", "space_group": "P2/m", "property": "orbital make-up of the electronic states", "method": {"name": "r²SCAN, with Löwdin's projections of the states", "program": "our DFT code", "known_error": "In our tests on 61 crystals, our DFT code and VASP agreed within 0.05 eV on a centre and 1 point on a share nine times in ten, but another choice of orbitals often changes a share by 10 to 60% of itself, and typically moves a centre by 0.1 eV, or by 0.3 for an early metal's d and 0.7 for a metal's p."}, "notes": ["Our DFT code projects the states on free atoms' orbitals, made orthogonal by Löwdin's method, and our own script averages over energy, so counts and shares are approximate.", "A shell's centre is the mean energy of the middle 80% of its filled states, over all its element's atoms, and its marks are the means around their 10% and 90% points. Its count includes its share of the bonds, so a formally empty shell has one too.", "In our tests against measurement (in arXiv:1505.05245 and arXiv:2007.11150), r²SCAN put the d states of Zn and Cd 1.6 to 3.2 eV too high.", "Energies are from the Fermi level, and states are counted down to −12 eV, or −17 for Zn 3d. A shell may have gaps between its marks, so its centre is a mean and needn't be a level. Weight in a distant band can pull a mark far out, and the centre too.", "Densities of states are of both spins, and are converged to about 5%, except beside narrow peaks and in dips. Those at the Fermi level are averaged over about 0.1 eV, so beside a steep edge they take in its tail."], "caution": "Some of these results are doubtful; see the notes after them.", "values": {"filled_shells": {"Cu 3d": {"electrons_per_atom": 9.8, "centre_eV": -3.08, "lower_mark_eV": -4.6, "upper_mark_eV": -1.9}, "Zn 3d": {"electrons_per_atom": 10.0, "centre_eV": -7.75, "lower_mark_eV": -7.9, "upper_mark_eV": -7.0}}, "states_at_the_fermi_level_per_eV_per_atom": 0.28, "mean_states_per_eV_per_atom_in_ranges_from_the_fermi_level": {"−1.5 to 0 eV": 0.34, "−0.3 to 0 eV": 0.3, "0 to 0.3 eV": 0.28, "0 to 1.5 eV": 0.26}, "shares_at_the_fermi_level_percent": {"Cu 3d": 31, "the rest": 68}, "states_at_the_fermi_level_per_eV_per_atom_of_its_element": {"Cu 3d": 0.097, "Zn 3d": 0.008}}, "structure": {"cell": {"a": 4.409, "b": 5.066, "c": 6.229, "beta": 89.56}, "sites": [["Cu", "1a", 0, 0, 0], ["Cu", "2j", 0.5, 0.2483, 0], ["Cu", "2m", 0.3337, 0, 0.6671], ["Cu", "2n", 0.3343, 0.5, 0.6651], ["Cu", "4o", 0.1674, 0.2489, 0.335], ["Zn", "1b", 0, 0.5, 0]], "relaxed_in": "r²SCAN", "starting_structure": "a guess, made by putting other elements into another crystal's structure, and relaxing or resizing it with learned potentials"}, "ground_state": {"method": "r²SCAN", "program": "our DFT code", "energy_above_hull_meV_per_atom": 2, "magnetic_order": "none"}, "notes_on_the_results": {"notes": ["Within 1.5 eV of the Fermi level the density of states, per eV and atom and averaged over about 0.1 eV, is highest (0.47) at the lower end of that range. Within 1.5 eV of the Fermi level it is lowest (0.23) at +1.15 eV.", "The rest of the states lies in shells that aren't named, such as most elements' outer s, or in no orbital, as between the atoms. At the Fermi level it is so large that the named shells are a poor description. Most metals' empty p shells aren't projected on, so their neighbours' counts and shares take in part of that weight."]}, "run_times": {"this_property": ["Our DFT code, r²SCAN single point with density of states (12 atoms, 336 k-points, 2,145-point k-mesh for the density of states): 52 s on 16 vCPUs (AMD EPYC)."]}}